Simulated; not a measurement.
{"material": "amorphous Zn₇₄In₂₆ oxide", "family": "amorphous oxide semiconductors", "design": {"base": "Zn", "second": "In", "second_percent": 26, "third": null, "third_percent": 0, "fourth": null, "fourth_percent": 0}, "nominal_atomic_percent": {"In": 12.21, "O": 53.05, "Zn": 34.74}, "method": "One cell of this glass, which learned potentials quenched from the melt and DFT then relaxed. One cell's values scatter about the glass's. Springs kept the hot anions from pairing. So fast a quench leaves more disorder than a real glass has, and the composition may really crystallise or unmix. VASP then calculated the cells in r²SCAN+rVV10 at one k-point, without spin. A cell counts as relaxed if no force is over 0.15 eV/Å. A learned potential proposes how the ions follow a strain or a field, and directions in which it slides are pinned. That can leave one cell's modulus a fifth too high. The moduli are Voigt's averages, an upper bound. Neighbours are counted within 1.32 times the cation's usual distance to its three nearest anions, and their means are over the cations. The mean bond length averages each kind of bond's median. The formation energy is from the elements' crystals and molecules, whose runs had their own cutoff and k-meshes, with no correction. The electrons' responses are plain r²SCAN's. The spectrum is of independent electrons on a finer mesh, with the empty bands raised by HSE06's shift. Tauc's line is fitted where α is 30,000 to 200,000 per cm, and no gap is given where it ends well below the cells' lowest transitions. The index is at 633 nm, from ε∞ in a finite field, with that spectrum's dispersion.", "check_against_measurements": {"summary": "Against measurements on dense films and bulk glasses of oxides and oxynitrides, this method's mean error, and its root-mean-square error in a change, were: density 1% low and 5% (45 cases); Young's modulus 18% low and 21% (29 cases); index 1% high and 3% (34 cases); dielectric constant κ 3% low and 37% (76 cases); Tauc gap 13% low and 23% (31 cases, and 1 with no value). Over amorphous materials of all sorts, they were 1% high and 2% for 50 bond lengths, and 1% high and 13% for 53 coordination numbers. No formation energy or thermal conductivity was compared.", "properties": {"density": {"bar": "met", "least_change_taken_as_resolved": "12%"}, "Young's modulus": {"bar": "missed, with an error in a change of 21% (23% among films), against a bar of 11% and 64% for predicting no change", "least_change_taken_as_resolved": "26%"}, "refractive index": {"bar": "missed, with an error in a change of 4.1% among films, against a bar of 3.5% and 19% for predicting no change", "least_change_taken_as_resolved": "7%"}, "dielectric constant κ": {"bar": "missed, with an error in a change of 37% (45% among films), against a bar of 15% and 90% for predicting no change", "least_change_taken_as_resolved": "57%"}, "mean bond length": {"bar": "missed, with an error in a change of 2.7% among films, against a bar of 2% and 22% for predicting no change", "least_change_taken_as_resolved": "4%"}, "mean coordination number": {"bar": "missed, with an error in a change of 13% (15% among films), against a bar of 10% and 69% for predicting no change", "least_change_taken_as_resolved": "17%"}}}, "atoms_in_the_cell": {"In": 12, "O": 52, "Zn": 34}, "density_g_per_cm3": 6.193, "youngs_modulus_gpa": 98.889, "mean_coordination": 4.565, "mean_bond_length_angstrom": 2.044, "formation_energy_ev_per_atom": -1.612, "bulk_modulus_gpa": 113.999, "shear_modulus_gpa": 36.479, "failures": [], "structure_from_the_learned_potential": {"cubic_cell_side_angstrom": 10.608, "positions_angstrom": {"In": [[3.866, 3.834, 10.587], [0.145, 4.668, 10.533], [8.472, 5.005, 7.917], [0.098, 8.37, 4.665], [2.807, 9.146, 2.037], [6.257, 10.349, 0.365], [5.16, 1.24, 5.125], [8.185, 8.698, 2.381], [8.396, 5.947, 4.354], [0.226, 8.955, 0.07], [9.071, 1.348, 0.005], [5.757, 6.45, 2.111]], "O": [[4.736, 6.252, 9.709], [8.024, 6.882, 8.785], [6.79, 7.546, 3.715], [10.413, 6.944, 0.475], [10.431, 5.47, 8.597], [7.371, 5.662, 6.123], [4.38, 4.94, 6.696], [2.223, 4.748, 4.278], [1.562, 7.771, 3.205], [5.489, 4.421, 1.146], [9.781, 4.176, 4.44], [7.46, 4.257, 3.419], [3.716, 10.361, 3.54], [5.478, 1.966, 3.202], [1.442, 3.934, 6.918], [6.285, 2.495, 6.402], [2.285, 8.474, 10.592], [4.892, 5.425, 3.772], [9.503, 9.825, 3.736], [6.131, 10.099, 5.541], [5.654, 7.55, 7.251], [1.119, 10.504, 1.349], [7.045, 7.497, 0.847], [7.005, 1.706, 0.54], [1.41, 9.52, 5.856], [9.289, 1.91, 1.999], [2.823, 2.526, 1.353], [4.176, 10.436, 0.601], [0.505, 4.557, 1.971], [0.127, 2.615, 9.89], [0.396, 1.303, 6.514], [7.013, 3.755, 8.809], [10.423, 8.934, 8.621], [9.046, 3.264, 6.923], [9.482, 7.163, 3.154], [6.568, 9.416, 9.142], [3.847, 7.245, 1.893], [6.64, 10.121, 2.435], [3.803, 9.973, 7.686], [1.835, 0.578, 9.041], [4.038, 7.747, 4.983], [8.242, 1.545, 4.572], [8.653, 4.605, 0.579], [1.029, 1.793, 3.818], [8.941, 9.81, 0.571], [2.269, 7.109, 7.647], [4.141, 2.717, 8.902], [2.251, 5.087, 10.128], [8.732, 0.829, 8.642], [8.61, 9.048, 6.533], [3.358, 1.844, 5.945], [10.316, 6.702, 5.891]], "Zn": [[3.115, 6.467, 3.75], [0.606, 5.004, 5.445], [8.557, 6.525, 0.085], [7.436, 1.356, 2.708], [10.084, 2.273, 5.076], [7.689, 3.336, 5.23], [5.371, 6.263, 5.508], [6.998, 3.661, 0.136], [0.167, 2.682, 7.862], [5.37, 3.675, 7.74], [1.841, 5.252, 8.195], [3.23, 1.357, 7.881], [7.663, 2.088, 7.768], [2.997, 8.539, 6.41], [1.901, 0.704, 5.168], [4.027, 1.142, 2.139], [8.493, 9.518, 8.487], [5.625, 9.5, 7.354], [3.157, 6.786, 0.074], [10.528, 0.582, 2.752], [1.608, 1.472, 0.145], [0.475, 6.467, 2.264], [0.582, 10.374, 7.598], [3.075, 3.814, 5.792], [0.211, 7.274, 7.724], [5.577, 3.826, 3.073], [4.122, 6.478, 7.898], [1.731, 3.384, 2.917], [5.32, 8.988, 4.075], [8.178, 10.379, 5.261], [7.567, 7.519, 6.832], [3.205, 9.809, 9.538], [9.243, 3.834, 2.459], [6.241, 7.427, 9.461]]}}, "structure_relaxed_by_dft": {"cubic_cell_side_angstrom": 10.592, "positions_angstrom": {"In": [[3.871, 3.842, 10.565], [0.14, 4.664, 10.513], [8.454, 4.993, 7.903], [0.085, 8.36, 4.671], [2.813, 9.143, 2.039], [6.247, 10.317, 0.379], [5.147, 1.218, 5.116], [8.188, 8.685, 2.378], [8.386, 5.933, 4.343], [0.24, 8.952, 0.071], [9.049, 1.348, 10.592], [5.755, 6.428, 2.109]], "O": [[4.724, 6.22, 9.708], [8.019, 6.88, 8.762], [6.807, 7.515, 3.712], [10.41, 6.946, 0.478], [10.413, 5.452, 8.577], [7.359, 5.65, 6.116], [4.367, 4.943, 6.692], [2.221, 4.756, 4.263], [1.564, 7.789, 3.209], [5.477, 4.417, 1.16], [9.763, 4.176, 4.43], [7.441, 4.26, 3.396], [3.689, 10.375, 3.565], [5.476, 1.951, 3.202], [1.446, 3.907, 6.894], [6.259, 2.485, 6.39], [2.293, 8.466, 10.574], [4.886, 5.417, 3.774], [9.487, 9.816, 3.732], [6.142, 10.076, 5.542], [5.65, 7.539, 7.251], [1.121, 10.489, 1.353], [7.031, 7.497, 0.846], [6.984, 1.691, 0.553], [1.406, 9.492, 5.847], [9.281, 1.913, 1.984], [2.825, 2.541, 1.344], [4.168, 10.413, 0.618], [0.507, 4.559, 1.959], [0.114, 2.61, 9.874], [0.393, 1.285, 6.497], [6.999, 3.745, 8.8], [10.399, 8.914, 8.623], [9.024, 3.252, 6.91], [9.478, 7.158, 3.151], [6.547, 9.398, 9.136], [3.854, 7.248, 1.895], [6.619, 10.086, 2.456], [3.79, 9.966, 7.661], [1.814, 0.568, 9.031], [4.056, 7.745, 4.967], [8.231, 1.553, 4.561], [8.642, 4.607, 0.567], [1.032, 1.805, 3.813], [8.925, 9.795, 0.571], [2.261, 7.089, 7.624], [4.12, 2.709, 8.889], [2.239, 5.07, 10.107], [8.694, 0.812, 8.636], [8.638, 9.028, 6.509], [3.353, 1.84, 5.921], [10.287, 6.684, 5.884]], "Zn": [[3.112, 6.468, 3.745], [0.612, 4.996, 5.432], [8.555, 6.537, 0.078], [7.429, 1.364, 2.703], [10.071, 2.281, 5.08], [7.663, 3.34, 5.22], [5.374, 6.255, 5.505], [6.986, 3.651, 0.151], [0.168, 2.661, 7.847], [5.357, 3.674, 7.729], [1.845, 5.225, 8.169], [3.184, 1.373, 7.853], [7.641, 2.064, 7.739], [3.004, 8.528, 6.384], [1.915, 0.684, 5.135], [4.012, 1.162, 2.138], [8.475, 9.476, 8.489], [5.619, 9.498, 7.351], [3.131, 6.766, 0.083], [10.516, 0.592, 2.756], [1.605, 1.48, 0.15], [0.494, 6.463, 2.271], [0.577, 10.334, 7.573], [3.082, 3.808, 5.767], [0.199, 7.256, 7.721], [5.544, 3.806, 3.09], [4.113, 6.483, 7.894], [1.73, 3.386, 2.904], [5.344, 8.98, 4.05], [8.174, 10.378, 5.263], [7.556, 7.523, 6.809], [3.21, 9.803, 9.519], [9.231, 3.829, 2.456], [6.227, 7.402, 9.451]]}}, "run_times": ["melt and quench on the learned potential PET-MAD-S 1.6 (with VASP's single points, to correct its pressure), 6 runs (98 to 100 atoms): 1,847 to 4,757 s each on 16 vCPUs (AMD EPYC, Intel Xeon).", "r²SCAN+rVV10 relaxation in VASP, 6 runs (98 to 100 atoms): 823 to 2,059 s each on 16 vCPUs (AMD EPYC, Intel Xeon).", "r²SCAN response to a field in VASP, 4 runs (98 to 100 atoms): 3,606 to 4,279 s each on 16 vCPUs (AMD EPYC).", "r²SCAN response to a field in VASP (again, by damped steps, as the Born charges had missed their sum rule) (100 atoms): 6,540 s on 16 vCPUs (AMD EPYC).", "r²SCAN+rVV10 force constants in VASP, 4 runs (98 to 100 atoms): 1,376 to 2,831 s each on 16 vCPUs (AMD EPYC, Intel Xeon).", "r²SCAN+rVV10 elastic constants in VASP, 6 runs (98 to 100 atoms): 2,574 to 5,379 s each on 16 vCPUs (AMD EPYC, Intel Xeon).", "HSE06 levels in VASP, 4 runs (98 to 100 atoms): 361 to 576 s each on 16 vCPUs (AMD EPYC, Intel Xeon).", "r²SCAN optical spectrum in VASP, 4 runs (98 to 100 atoms): 2,054 to 3,058 s each on 16 vCPUs (AMD EPYC, Intel Xeon)."]}